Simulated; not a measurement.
{"formula": "La2Ta2O5Se2", "space_group": "I4/mmm", "property": "orbital make-up of the electronic states", "method": {"name": "r²SCAN, with Löwdin's projections of the states", "program": "our DFT code", "known_error": "In our tests on 61 crystals, our DFT code and VASP agreed within 0.05 eV on a centre and 1 point on a share nine times in ten, but another choice of orbitals often changes a share by 10 to 60% of itself, and typically moves a centre by 0.1 eV, or by 0.3 for an early metal's d and 0.7 for a metal's p."}, "notes": ["Our DFT code projects the states on free atoms' orbitals, made orthogonal by Löwdin's method, and our own script averages over energy, so counts and shares are approximate.", "A shell's centre is the mean energy of the middle 80% of its filled states, over all its element's atoms, and its marks are the means around their 10% and 90% points. Its count includes its share of the bonds, so a formally empty shell has one too.", "What a shell has below the lowest energy that is counted, as in the 2s bands of N, O and F, is left out, so its count can be short.", "Energies are from the Fermi level, and states are counted down to −12 eV. A shell may have gaps between its marks, so its centre is a mean and needn't be a level. Weight in a distant band can pull a mark far out, and the centre too.", "Densities of states are of both spins, and are converged to about 5%, except beside narrow peaks and in dips. Those at the Fermi level are averaged over about 0.1 eV, so beside a steep edge they take in its tail.", "The rest of the states lies in shells that aren't named, such as most elements' outer s, or in no orbital, as between the atoms. Most metals' empty p shells aren't projected on, so their neighbours' counts and shares take in part of that weight.", "The d shell of La is wide enough to take in part of the neighbours' states, so its weight in the filled states and at the Fermi level can be too high.", "The f shell of La is empty in the free atom, so its count is mixed in from other states, and its weight in the filled states and at the Fermi level depends much on the projection.", "These states are calculated without spin–orbit coupling, which would split Se 4p and Ta 5d.", "The remaining notes are on the crystal's structure and ground state.", "Without a U, r²SCAN can turn an insulating oxide or halide with moments into a metal.", "r²SCAN can give a metal moments that are too large, or that the real one lacks, and can choose the wrong order."], "caution": "The crystal's structure or ground state is in some doubt; see the notes after the results.", "structure": {"cell": {"a": 4.086, "c": 23.465}, "sites": [["La", "4e", 0, 0, 0.3419], ["Ta", "4e", 0, 0, 0.0804], ["O", "2a", 0, 0, 0], ["O", "8g", 0, 0.5, 0.0904], ["Se", "4e", 0, 0, 0.2005]], "relaxed_in": "r²SCAN", "starting_structure": "a calculated one from the Alexandria database"}, "values": {"filled_shells": {"La 5d": {"electrons_per_atom": 1.4, "centre_eV": -5.28, "lower_mark_eV": -7.4, "upper_mark_eV": -2.7}, "La 4f": {"electrons_per_atom": 0.3, "centre_eV": -3.67, "lower_mark_eV": -6.6, "upper_mark_eV": -0.2}, "Ta 5d": {"electrons_per_atom": 2.7, "centre_eV": -5.61, "lower_mark_eV": -8.4, "upper_mark_eV": -0.3}, "O 2p": {"electrons_per_atom": 4.8, "centre_eV": -6.47, "lower_mark_eV": -8.3, "upper_mark_eV": -4.8}, "Se 4p": {"electrons_per_atom": 4.6, "centre_eV": -4.2, "lower_mark_eV": -5.8, "upper_mark_eV": -3.3}}, "states_at_the_fermi_level_per_eV_per_atom": 0.28, "mean_states_per_eV_per_atom_in_ranges_from_the_fermi_level": {"−1.5 to 0 eV": 0.12, "−0.3 to 0 eV": 0.22, "0 to 0.3 eV": 0.41, "0 to 1.5 eV": 0.76}, "shares_at_the_fermi_level_percent": {"Ta 5d": 63, "La 5d": 13, "La 4f": 10, "O 2p": 8, "Se 4p": 2, "the rest": 3}, "states_at_the_fermi_level_per_eV_per_atom_of_its_element": {"La 5d": 0.2, "La 4f": 0.16, "Ta 5d": 0.99, "O 2p": 0.051, "Se 4p": 0.034}}, "ground_state": {"method": "r²SCAN", "program": "our DFT code", "energy_above_hull_meV_per_atom": 125, "magnetic_order": "ferromagnetic", "kind_of_order_is_decided_in_this_method": false}, "notes_on_the_results": {"notes": ["Within 1.5 eV of the Fermi level the density of states, per eV and atom and averaged over about 0.1 eV, is highest (2.40) at the upper end of that range. Unaveraged, it is under 0.002, as in a gap or a very light band, from about −2.68 to −1.28 eV.", "The remaining notes are on the crystal's structure and ground state.", "The magnetic order is undecided, since the lowest states are too close to rank with confidence.", "The moments vanish in a run with spin–orbit coupling, so the magnetic order that is given may exist only without it."]}, "run_times": {"this_property": ["Our DFT code, r²SCAN single point with density of states (11 atoms, 9×9×9 k-mesh, 16×16×16 k-mesh for the density of states, spin-polarised): 97 s on 16 vCPUs (AMD EPYC)."]}}